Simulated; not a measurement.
{"formula": "RbKFe2Se4", "space_group": "C2", "property": "magnetic ground state among collinear orders", "method": {"name": "r²SCAN+rVV10", "program": "dft", "known_error": "On insulators without a U in our tests, it told rightly whether a magnet has a net moment or is an antiferromagnet in 124 of 135, missed measured ordered moments by 0.4 μB on average, and gave an order to 9 of 22 that really have none. Its competing phases and elements may have used any of our builds. Put on one zero, their energies agreed within 0.13 meV per atom in nine of ten, but about one magnetic run in fifty ended in another state."}, "notes": ["The moments are spins alone, and a site's is that within a sphere whose radius is about 0.4 of its atom's shortest bond.", "A label such as Fe1 counts that element's sites, in the structure's order.", "Without a U, the gap in r²SCAN+rVV10 of a compound with moments on an open d shell can be several times too narrow."], "caution": "Some of these results are doubtful; see the notes after them.", "values": {"magnetic_order": "ferrimagnetic", "kind_of_order_is_decided_in_this_method": true, "net_moment_μB_per_formula_unit": 0.0, "site_moments_μB": {"Fe1": 3.32, "Fe2": -3.32}, "list_of_orders": [{"order": "the ground state's order (spins opposed in all of the Fe1–Fe2 pairs at 2.83 Å, all at 6.71 Å and all at 6.87 Å)", "energy_meV_per_magnetic_atom": -525}, {"order": "spins opposed in all of the Fe1–Fe2 pairs at 2.83 Å, all at 6.71 Å and none at 6.87 Å", "energy_meV_per_magnetic_atom": -523}, {"order": "spins opposed in all of the Fe1–Fe2 pairs at 2.83 Å, none at 6.71 Å and half at 6.87 Å", "energy_meV_per_magnetic_atom": -511}, {"order": "spins opposed in half of the Fe1–Fe2 pairs at 2.83 Å, half at 6.71 Å and all at 6.87 Å", "energy_meV_per_magnetic_atom": -213}, {"order": "parallel spins", "energy_meV_per_magnetic_atom": 0}]}, "structure": {"cell": {"a": 7.307, "b": 11.813, "c": 5.662, "beta": 113.3}, "sites": [["Rb", "2a", 0, 0, 0], ["K", "2b", 0, 0.7214, 0.5], ["Fe", "2a", 0, 0.3612, 0], ["Fe", "2b", 0, 0.3552, 0.5], ["Se", "4c", 0.1968, 0.4717, 0.3551], ["Se", "4c", 0.2017, 0.2467, 0.8576]], "relaxed_in": "r²SCAN+rVV10", "starting_structure": "a calculated one from the Open Quantum Materials Database"}, "ground_state": {"method": "r²SCAN+rVV10", "program": "dft", "energy_above_hull_meV_per_atom": 2}, "notes_on_the_results": {"notes": ["By their coarse meshes of k-points, the list's energies can be several meV off.", "Its opposed Fe moments are equal, as in an antiferromagnet, and it counts as ferrimagnetic only because no symmetry relates their sites. Spins are opposed in all of the Fe1–Fe2 pairs at 2.83 Å.", "This is the lowest state found from 22 collinear starts. The list's distances and energies, per Fe, are from rougher runs with fewer k-points, on one structure close to the final one. With the two compared states relaxed and with the full k-points, this state lies 508 meV per Fe below parallel spins. The list leaves out further states, from +96 up. In the list, the state at 0 is a metal.", "Parallel spins stay a metal, where this order has a gap. They may have missed a filling of the orbitals that would give them one too, so the difference between the two may not be a coupling of the spins."]}}